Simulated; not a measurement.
{"formula": "IrPdZnGa", "space_group": "P4mm", "property": "electric field gradients and quadrupole couplings", "method": {"name": "r²SCAN", "program": "our DFT code", "known_error": "In our tests on 74 crystals, 83 quadrupole couplings of various elements lay typically 10% from the measured ones, and within 25% four times in five, though small ones can be far off."}, "notes": ["The gradients are for atoms at rest. Vzz is the tensor's principal value of largest size. A coupling is the size of eQVzz/h, for the isotope's tabulated quadrupole moment Q (Stone, IAEA, INDC(NDS)-0833, 2021). The gradients are calculated with harder PAW data than usual, which can change the gradients at elements other than Ir by about a tenth.", "Spin–orbit coupling is left out, which can move the gradients at and beside Ir. In our tests it moved some heavy elements' by next to nothing, and Bi's in Bi₂Se₃ by over half.", "The gradient at Pd is what is left of large parts that cancel. In our repeats of gradients over 0.3 × 10²¹ V/m² that passed our other checks, our DFT code's and VASP's sizes differed by over a quarter at 3 of 36 sites of Pd and 12 of 55 of Pt.", "The gradient at Ir is less sure than the known error says. In our repeats of gradients over 0.3 × 10²¹ V/m² that passed our other checks, our DFT code's and VASP's sizes differed by over a quarter at 17 of 48 sites of Ni and 12 of 44 of Ir, against 4% of all others."], "caution": "Some of these results are doubtful; see the notes after them.", "values": {"sites": {"Pd": {"Vzz_1e21_V_per_m2": -2.19, "asymmetry": 0.0, "isotope": "105Pd", "quadrupole_coupling_size_MHz": 34.9, "highest_NQR_line_MHz": 10.5}, "Zn": {"Vzz_1e21_V_per_m2": 1.12, "asymmetry": 0.0, "isotope": "67Zn", "quadrupole_coupling_size_MHz": 3.31, "highest_NQR_line_MHz": 0.992}, "Ga": {"Vzz_1e21_V_per_m2": -0.12, "asymmetry": 0.0, "isotope": "69Ga", "quadrupole_coupling_size_MHz": 0.478, "highest_NQR_line_MHz": 0.239}}}, "structure": {"cell": {"a": 3.037, "c": 6.015}, "sites": [["Ir", "1a", 0, 0, 0], ["Pd", "1a", 0, 0, 0.4902], ["Zn", "1b", 0.5, 0.5, 0.7455], ["Ga", "1b", 0.5, 0.5, 0.2363]], "relaxed_in": "r²SCAN", "starting_structure": "a calculated one from the Alexandria database"}, "ground_state": {"method": "r²SCAN", "program": "our DFT code", "energy_above_hull_meV_per_atom": 24, "magnetic_order": "none"}, "notes_on_the_results": {"notes": ["At Ir, a coarser mesh of k-points changes the gradient by 13%.", "By Löwdin's projections, Ir's d orbitals hold 8.31 electrons, and dxy + dx²−y² − (dxz + dyz)/2 − dz² is −0.10, with z along the axis of Vzz. These counts move charge from anions to cations, so they compare only between sites with like neighbours, and to about 0.03 electron. A positive imbalance makes Vzz more positive, but uneven p orbitals, which aren't counted, often outweigh it.", "At Pd, Zn and Ga, a coarser mesh of k-points may change the gradient by up to a quarter, or by 0.04 × 10²¹ V/m² where it is small."]}, "run_times": {"this_property": ["Our DFT code, r²SCAN single point with electric field gradients (4 atoms, 17,576 k-points, 800 eV cutoff): 93 s on 16 vCPUs (AMD EPYC).", "Our DFT code, r²SCAN single point with electric field gradients (4 atoms, 7,056 k-points, 800 eV cutoff): 2.4 min on 4 vCPUs (AMD EPYC).", "Our DFT code, r²SCAN single point (4 atoms, 3,872 k-points): 37 s on 4 vCPUs (AMD EPYC).", "Together these used 37 vCPU-minutes."]}}